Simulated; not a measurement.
{"formula": "Ag2TeS", "space_group": "Cm", "property": "refractive index and optical absorption", "method": {"name": "r²SCAN+rVV10 by independent particles, moved to HSE06's gap, without excitons, local fields, phonons or spin–orbit coupling", "program": "dft", "known_error": "In our tests on 54 crystals with direct gaps over 1.2 eV, it missed the refractive index measured below the gap by 3% on average, while Abbe numbers were about a quarter too high, and absorption near the edge was often only half the measured."}, "notes": ["Local fields, which are strong in a molecule or a molecular ion, would lower the index most along its bonds, and can halve the birefringence. If p, d or f levels of Te form a band edge, spin–orbit coupling mixes them, which can shrink the spread between polarisations.", "The onsets share the error of HSE06's gap. In our tests on 80 compounds of Cu or Ag, HSE06 missed the measured gap by 0.35 eV on average, and was usually too narrow.", "Coordinates of k are in the reciprocal axes of the conventional cell.", "The remaining notes are on the crystal's structure and ground state.", "r²SCAN+rVV10 puts Cu's and Ag's filled d levels too high, so such a compound's gap is typically 0.6 to 1.1 eV too narrow, and can close.", "With spin–orbit coupling a gap in r²SCAN+rVV10 is usually too narrow, so it needn't be nearer the real one than the gap without."], "caution": "Some of these results are doubtful; see the notes after them.", "values": {"refractive_index_at_long_wavelengths": 3.43, "electronic_permittivity": 11.8, "refractive_index_at_589_nm": 3.56, "refractive_index_at_589_nm_by_polarisation": {"at 36° from c": 3.33, "along b": 3.26, "at 49° from a": 4.14}, "birefringence_at_long_wavelengths": 0.838, "birefringence_at_589_nm": 0.886, "abbe_number": null, "onset_of_direct_absorption_at_1_per_μm_eV": 1.35, "onset_above_band_gap_eV": 0.75, "onset_of_direct_absorption_at_10_per_μm_eV": 1.48, "direct_absorption_at_589_nm_per_μm": 31, "efficiency_of_an_ideal_solar_cell_0.5_μm_thick_by_direct_absorption_percent": 10.2}, "structure": {"cell": {"a": 5.667, "b": 7.648, "c": 4.402, "beta": 102.27}, "sites": [["Ag", "4b", 0, 0.2316, 0], ["Te", "2a", 0.4855, 0, 0.6043], ["S", "2a", 0.0444, 0, 0.3871]], "relaxed_in": "r²SCAN+rVV10", "starting_structure": "a calculated one from the Alexandria database"}, "ground_state": {"method": "r²SCAN+rVV10", "program": "dft", "energy_above_hull_meV_per_atom": 50, "magnetic_order": "none"}, "notes_on_the_results": {"notes": ["Every transition is moved up by 0.53 eV, which makes the least direct gap 1.34 eV, as in HSE06. The band gap in HSE06 is 0.60 eV, and without phonons nothing is absorbed between the two.", "The transition across r²SCAN+rVV10's least direct gap, at the zone-boundary point k = (0, 1, 0.5), is allowed: its Kane energy 2|p|²/m is 4.22 eV, as a mean over polarisations.", "Some polarisation reaches 1 per μm at 1.34 eV, and at 1.44 eV all of them do, a spread of 0.10 eV. The first polarisation lies perpendicular to the bc plane and the last along b, 90° apart.", "Up to 8 eV, the mean ε₂, smoothed by 0.1 eV, has peaks of 9.3 at 2.1 eV, 13 at 3.8 eV and 12 at 5.0 eV.", "Light of 589 nm lies above the direct gap, so the index there is the real part of a complex one, which we haven't tested and which can change fast with the wavelength. The mean index doesn't rise from 656 nm to 486, where it is 3.82 and 3.51, so it has no Abbe number.", "Sunlight (AM1.5G) offers 62.1 mA/cm² above the band gap of 0.60 eV, of which a film 500 nm thick on a mirror, with no reflection at its front, absorbs 34.5 by direct transitions. With only the radiative loss of a perfect absorber with that gap, a film's efficiency would be 10.2%. With so indirect a gap a real film also absorbs with a phonon's help, as silicon does, and could be far more efficient.", "Spin–orbit coupling, which is left out, narrows the least direct gap by 0.05 eV, and may move the onsets by as much."]}, "run_times": {"this_property": ["HSE06 single point with band energies (4 atoms, 180 k-points, bands at 7 k-points): 27 s on 16 vCPUs (Intel Xeon).", "HSE06 single point (4 atoms, 180 k-points): 12 s on 16 vCPUs (Intel Xeon).", "r²SCAN+rVV10 single point with independent-particle optics (4 atoms, 360 k-points, 180-point k-mesh for the optics, 49 bands, k·p interpolation between the k-points): 52 s on 4 vCPUs (Intel Xeon).", "r²SCAN+rVV10 single point with independent-particle optics (4 atoms, 360 k-points, 1 k-point for the optics, 7 empty bands): 35 s on 4 vCPUs (Intel Xeon).", "Together these used 16 vCPU-minutes."]}}